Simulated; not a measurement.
{"formula": "SnSe", "space_group": "Pnma", "property": "barrier to an atom's migration", "of": {"atom": "Se", "mechanism": "interstitial", "path": "the easiest that leads in all three directions"}, "method": {"name": "r²SCAN+rVV10 in a supercell, on paths from nudged elastic bands in the learned potential PET-MAD", "program": "The DFT code, with UPET 0.3.1 and ASE 3.30 for the paths", "known_error": "For insulators' own interstitials we have compared only four barriers with measurements, and plain r²SCAN was 0.2 to 0.4 eV too low for F in three fluorites, and 0.06 for Ag in AgBr."}, "notes": ["The barrier is the least energy, above the lowest form of one isolated interstitial, at which the hops that were found join into one network in three directions. The energy to make the interstitial, its binding to other defects, and zero-point motion are left out.", "The supercell has 64 atoms and repeats every 12.3 Å, with the crystal's lattice held. The supercell is neutral, but its interstitial may pass charge to the crystal's bands, and a real one may be charged.", "The potential's own values, the hops' lengths and the size corrections come from structures that the learned potential PET-MAD relaxed and DFT didn't. The potential was trained on r²SCAN.", "Each energy has its own size correction, for the strain between the defect and its periodic copies, which the potential finds in a cell of 320 atoms.", "Fixed settings of the search for hops, unless a run says otherwise: BFGS relaxes the defect's forms to 0.015 eV/Å or for 150 steps, whichever comes first. A band starts with 5 to 9 images between its ends, and has springs of 1 eV/Å² and the improved tangent. FIRE moves it to 0.3 eV/Å or for 25 steps, and then, with its top image climbing and looser limits for the others, to 0.04 eV/Å or for 80 steps. A band that passes a resting place is split there. A top image that hasn't settled is then moved on its own, by BFGS. A hop is given up if its ends relax to other places, if over 0.12 eV/Å is left on its top image, or if an atom jumps over 2.2 Å between images. In a larger cell BFGS relaxes each form and saddle to 0.01 eV/Å or for 110 steps, with a saddle kept from moving along its band. Any band still running 120 minutes into the search is stopped, and so is any relaxation at 180 minutes.", "Fixed settings of DFT's correction of a hop: it takes up to 10 quasi-Newton steps, which start from the potential's force constants and move no atom over 0.2 Å. They end once the next is predicted to change the energy by under 0.02 eV, or 0.06 after the last that is allowed, and that change is added. A saddle whose first forces reach 0.15 eV/Å (rms) is also tested by a step off it, if any step is left.", "The values leave out spin–orbit coupling."], "caution": "Some of these results are doubtful; see the notes after them.", "structure": {"cell": {"a": 11.528, "b": 4.121, "c": 4.577}, "sites": [["Sn", "4c", 0.1179, 0.25, 0.1162], ["Se", "4c", 0.3536, 0.25, 0.0145]], "relaxed_in": "r²SCAN+rVV10", "starting_structure": "a calculated one from the Materials Project"}, "values": {"barrier_in_all_three_directions_eV": 0.45, "hops_calculated_in_DFT": [{"between": "form C and form B", "atoms_move_by_Å": [1.64, 1.19, 1.03], "saddle_above_the_lowest_form_eV": 0.2}, {"between": "form C and form A", "only_turns_in_place": true, "atoms_move_by_Å": [1.19, 1.15], "saddle_above_the_lowest_form_eV": 0.2}, {"between": "form A and form B", "atoms_move_by_Å": [1.15, 0.76], "saddle_above_the_lowest_form_eV": 0.21}, {"between": "form A and form A", "atoms_move_by_Å": [1.5, 1.06, 1.06], "saddle_above_the_lowest_form_eV": 0.45}], "energy_above_the_lowest_form_eV": {"form C": 0.0, "form A": 0.14, "form B": 0.17}, "neighbours_of_the_atom_that_moves_farthest": {"at_the_limiting_saddle": "3 Sn at 2.84 to 3.31 Å and 2 Se at 2.54 Å", "nearest_other_atom_there": "Sn at 3.32 Å", "nearest_Sn_there_had_they_not_moved": "2.44 to 3.29 Å"}, "size_correction_in_the_barrier_eV": 0.06, "by_the_learned_potential_alone": {"barrier_in_all_three_directions_eV": 0.25, "energies_along_the_limiting_hop_without_size_correction_eV": [0.0, 0.07, 0.11, 0.18, 0.13, 0.08, 0.01], "limiting_hop_bows_by_Å": 0.0}}, "ground_state": {"method": "r²SCAN+rVV10", "program": "dft", "energy_above_hull_meV_per_atom": 0, "magnetic_order": "none"}, "notes_on_the_results": {"notes": ["As the potential relaxes it, without DFT, the interstitial can rest in several forms. Form A is a pair of Se atoms 2.32 Å apart, in place of one on a site of Se. Form B, which is 0.03 eV higher, is a pair of Se atoms 2.34 Å apart, in place of one on a site of Se. Form C, which is 0.03 eV higher, is a pair of Se atoms 2.35 Å apart, in place of one on a site of Se. Form D, which is 0.21 eV higher, is at (0.01, 0.25, 0.84), with 3 Sn at 2.47 to 2.83 Å and 3 Se at 2.89 to 3.23 Å.", "The path passes a resting place that DFT didn't calculate, and that the potential, on a structure that it alone relaxed, puts within 0.15 eV of the lowest form. If DFT had it lower than that form, the barrier would be higher by the difference.", "The interstitial and the saddle were both started with a spin, and ended with none.", "On the potential's interstitial and saddle, r²SCAN+rVV10 found forces of 0.08 eV/Å (rms). Relaxing them in r²SCAN+rVV10 moved atoms by up to 0.10 Å. That took 1 step for the interstitial and 1 step for the saddle.", "No barrier is given for the easiest path, since one candidate hop's saddle wasn't reached or wasn't sought, and the learned potential's rough energy halfway along it leaves open that this hop gives a lower path.", "For such a defect a potential can be much farther from DFT than for a simple ion in a salt. To the potential this lattice is squeezed, with a mean pressure of 0.8 GPa, which can shift its own values.", "In the supercell the potential has 0.18 eV for the saddle that limits its own easiest path, and on the same structures, with no atom moved, a second potential, PET-OMat, has 0.16 eV.", "The search follows a limited number of forms and hops, and can miss a lower path. Of 34 candidate hops, 10 were followed to a saddle, and 4 of those proved to be several hops in a row.", "The remaining notes are on the crystal's structure and ground state.", "At its size, the gap in r²SCAN+rVV10 is typically 20 to 40% too narrow, by our tests, and can be under half the real one."]}, "run_times": {"this_property": ["The learned potential PET-MAD, relaxations and nudged elastic bands for an interstitial's hops (65 atoms, at least 10 paths, minima and saddles relaxed again with 321 atoms): 5.6 min on 16 vCPUs (Intel Xeon).", "The learned potential PET-MAD, finite-difference Hessian to precondition DFT's steps, 7 runs (65 atoms): 28 to 43 s each on 4 vCPUs (AMD EPYC), summing to 4.3 min.", "r²SCAN+rVV10 single point, 14 runs (65 atoms, 1 k-point, spin-polarised): 20 to 62 s each on 16 vCPUs, summing to 6.6 min.", "Together these used 3.5 vCPU-hours."]}}